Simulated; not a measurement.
{"formula": "NpBrClF", "space_group": "R3m", "property": "Mössbauer parameters", "of": {"nucleus": "237Np"}, "method": {"name": "r²SCAN+rVV10", "program": "dft", "known_error": "In our tests its isomer shifts missed 6 measured ones by 6 mm/s on average, of a range of 92."}, "notes": ["The parameters are for atoms at rest. They are calculated with harder PAW data than usual. Velocities are for the γ ray of 59.54 keV. The coupling is eQVzz, for the ground level's tabulated quadrupole moment Q of +3886 mb (Stone, IAEA, INDC(NDS)-0833, 2021).", "The isomer shift is against NpAl₂, from the density at the nucleus by a straight line that is fitted to the measured shifts of 6 sites. So few sites, of which only one is in a metal, make the known error itself unsure. The one of Np(VI) was missed by 16 mm/s when it was left out of the fit. We haven't compared this nucleus's calculated couplings with measured ones.", "Spin–orbit coupling is left out, which can move the gradients at and beside Np. In our tests it moved some heavy elements' by next to nothing, and Bi's in Bi₂Se₃ by over half.", "The gradients are those of the magnetic state, whose order, uneven filling of the orbitals or slight distortion can give a site a gradient or an asymmetry that the structure's symmetry forbids.", "The remaining notes are on the crystal's structure and ground state.", "A partly filled 5f shell has several states in r²SCAN, and a calculation can end in one that is up to 0.1 eV per atom above the lowest, with another gap and another ranking of the magnetic orders.", "The ground state's moments on neptunium are the spins alone, without the orbital moments that spin–orbit coupling brings. The real moments on neptunium, and their order, may be quite different, or they may vanish.", "r²SCAN puts the filled 5f levels of neptunium too high and the empty ones too low, so the real gap may be much wider than r²SCAN's, as it was by 1.5 to 2 eV in our tests of three dioxides.", "With spin–orbit coupling a gap in r²SCAN+rVV10 is usually too narrow, so it needn't be nearer the real one than the gap without.", "r²SCAN+rVV10 can choose the wrong magnetic order, or give one to a crystal that really has none."], "caution": "The crystal's structure or ground state is in some doubt; see the notes after the results.", "values": {"sites": {"Np": {"isomer_shift_mm_per_s": 35, "quadrupole_coupling_mm_per_s": null}}}, "structure": {"cell": {"a": 4.126, "c": 19.955}, "sites": [["Np", "3a", 0, 0, 0], ["Br", "3a", 0, 0, 0.4326], ["Cl", "3a", 0, 0, 0.2473], ["F", "3a", 0, 0, 0.668]], "relaxed_in": "r²SCAN+rVV10", "starting_structure": "a calculated one from the Alexandria database"}, "ground_state": {"method": "r²SCAN+rVV10", "program": "dft", "energy_above_hull_meV_per_atom": 17, "magnetic_order": "ferromagnetic", "kind_of_order_is_decided_in_this_method": false}, "notes_on_the_results": {"notes": ["At Np the calculation gives a quadrupole coupling eQVzz of +74.81 mm/s, from Vzz = +38.2 along c and η = 0, with Vzz in 10²¹ V/m².", "No quadrupole coupling is given as a value, since the f shell may be partly filled, and this calculation can't be relied on for which of its orbitals are filled.", "No hyperfine field is given, since at Np it usually comes mostly from the 5f electrons' orbital moment, which needs spin–orbit coupling.", "The remaining notes are on the crystal's structure and ground state.", "The magnetic order is undecided, since the lowest states are too close to rank with confidence."]}, "run_times": {"this_property": ["r²SCAN+rVV10 single point with electric field gradients (4 atoms, 500 k-points, spin-polarised, 800 eV cutoff): 2.8 min on 4 vCPUs (Intel Xeon)."]}}